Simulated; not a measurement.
{"formula": "AgFeBrCl3", "space_group": "P1", "property": "refractive index and optical absorption", "method": {"name": "r²SCAN+U+rVV10 by independent particles, moved to HSE06's gap, without excitons, local fields, phonons or spin–orbit coupling", "program": "dft", "known_error": "We have no test on magnets, and in our tests on 54 other crystals with direct gaps over 1.2 eV, it missed the refractive index measured below the gap by 3% on average."}, "notes": ["In a magnet one shift for all transitions is crude, and those within an ion's own shell, which colour many such crystals, are missing.", "The onsets share the error of HSE06's gap. In our tests on 44 magnetic insulators of 3d metals, HSE06 missed the measured gap, mostly an edge of absorption, by 0.7 eV on average, and was usually too wide.", "The remaining notes are on the crystal's structure and ground state.", "In our tests on five chlorides and bromides, the gap in r²SCAN with a U was up to 1.5 eV too narrow.", "r²SCAN+U+rVV10 can choose the wrong magnetic order, or give one to a crystal that really has none."], "values": {"refractive_index_at_long_wavelengths": 1.94, "electronic_permittivity": 3.78, "refractive_index_at_589_nm": 2.08, "refractive_index_at_589_nm_by_polarisation": {"at 21° from b": 2.04, "at 23° from a": 2.06, "at 67° from c": 2.14}, "birefringence_at_long_wavelengths": 0.061, "birefringence_at_589_nm": 0.107, "abbe_number": 6.4, "onset_of_direct_absorption_at_1_per_μm_eV": 2.97, "onset_above_band_gap_eV": 0.16, "onset_of_direct_absorption_at_10_per_μm_eV": 3.0, "direct_absorption_at_589_nm_per_μm": 0, "efficiency_of_an_ideal_solar_cell_0.5_μm_thick_by_direct_absorption_percent": 4.7}, "structure": {"cell": {"a": 5.576, "b": 5.566, "c": 6.545, "alpha": 113.77, "beta": 113.99, "gamma": 92.06}, "sites": [["Ag", "1a", 0, 0, 0], ["Fe", "1a", 0.7529, 0.2416, 0.5026], ["Br", "1a", 0.1546, 0.5872, 0.7472], ["Cl", "1a", 0.4348, 0.3815, 0.272], ["Cl", "1a", 0.6137, 0.1479, 0.7411], ["Cl", "1a", 0.8494, 0.8779, 0.2747]], "relaxed_in": "r²SCAN+U+rVV10 (U = 2.5 eV on Fe)", "starting_structure": "a calculated one from the Open Quantum Materials Database"}, "ground_state": {"method": "r²SCAN+U+rVV10", "program": "dft", "energy_above_hull_meV_per_atom": 59, "magnetic_order": "antiferromagnetic"}, "notes_on_the_results": {"notes": ["Every transition is moved up by 0.90 eV, which makes the least direct gap 2.97 eV, as in HSE06. The band gap in HSE06 is 2.81 eV, and without phonons nothing is absorbed between the two.", "The transition across r²SCAN+U+rVV10's least direct gap is weak: its Kane energy 2|p|²/m is 0.06 eV, as a mean over polarisations. No transition at that point up to 3.0 eV higher has a mean Kane energy of 1 eV. But absorption is strong just above that gap, so the transition across the least direct gap doesn't describe the edge.", "Up to 10 eV, the mean ε₂, smoothed by 0.1 eV, has peaks of 4.9 at 3.3 eV, 1.6 at 4.6 eV, 2.4 at 6.6 eV and 2.3 at 7.2 eV.", "Sunlight (AM1.5G) offers 3.1 mA/cm² above the band gap of 2.81 eV, of which a film 500 nm thick on a mirror, with no reflection at its front, absorbs 2.0 by direct transitions. With only the radiative loss of a perfect absorber with that gap, a film's efficiency would be 4.7%."]}, "run_times": {"this_property": ["HSE06 single point with band energies (12 atoms, 24 k-points, bands at 7 k-points, spin-polarised): 32 s on 16 vCPUs (AMD EPYC).", "r²SCAN+U+rVV10 single point with independent-particle optics (12 atoms, 144 k-points, 133 bands, k·p interpolation between the k-points, spin-polarised): 66 s on 16 vCPUs (AMD EPYC).", "r²SCAN+U+rVV10 single point with independent-particle optics (12 atoms, 144 k-points, 1 k-point for the optics, 33 empty bands, spin-polarised): 57 s on 16 vCPUs (Intel Xeon).", "Together these used 41 vCPU-minutes."]}}